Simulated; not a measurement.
{"formula": "C3H9Cl3MnN2O2", "space_group": "Pca2_1", "property": "Bader charges", "method": {"name": "r²SCAN+U+rVV10 (U = 1.7 eV on Mn), with Bader's analysis of the density", "program": "our DFT code", "known_error": "In our tests on over 100 crystals, our DFT code's and VASP's mean charges of an element differed by 0.01 e in the median, and by about 0.3 e at most, in perchlorates, where our DFT code's match a calculation with all the electrons."}, "notes": ["Sites are numbered by element in the order of the structure's list, and are given only where an element's atoms differ by 0.05 e or more.", "A Bader charge is not an oxidation state: in a salt it's usually smaller, and in an alloy it also counts how the atoms share the space.", "Our own script averages the atoms' charges, and gives any maximum of the density on a bond between two like atoms of a non-metal or metalloid to those atoms.", "The remaining notes are on the crystal's structure and ground state.", "In our tests on oxides of divalent Mn or Ni, the gap in r²SCAN with a U was mostly too narrow, by up to 1.8 eV.", "r²SCAN+U+rVV10 can choose the wrong magnetic order, or give one to a crystal that really has none."], "structure": {"cell": {"a": 11.466, "b": 9.199, "c": 9.003}, "sites": [["N", "4a", 0.0391, 0.058, 0], ["N", "4a", 0.1176, 0.8587, 0.072], ["H", "4a", -0.017, 0.1304, 0.9508], ["H", "4a", 0.0331, 0.1485, 0.4317], ["H", "4a", 0.1264, 0.6643, 0.6477], ["H", "4a", 0.13, 0.7495, 0.0859], ["H", "4a", 0.1424, 0.3503, 0.5102], ["H", "4a", 0.1553, 0.2078, 0.1076], ["H", "4a", 0.1887, 0.6606, 0.8019], ["H", "4a", 0.2031, 0.3474, 0.354], ["H", "4a", 0.2571, 0.9491, 0.2025], ["Mn", "4a", 0.0023, 0.5176, 0.3266], ["C", "4a", 0.0312, 0.9141, 0.9917], ["C", "4a", 0.1326, 0.096, 0.0873], ["C", "4a", 0.1825, 0.9694, 0.133], ["O", "4a", 0.1119, 0.6608, 0.7548], ["O", "4a", 0.1268, 0.3528, 0.4031], ["Cl", "4a", 0.103, 0.5038, 0.0757], ["Cl", "4a", 0.1374, 0.2919, 0.7423], ["Cl", "4a", 0.1473, 0.7084, 0.4138]], "relaxed_in": "r²SCAN+U+rVV10 (U = 1.7 eV on Mn)", "starting_structure": "a measured one from the Crystallography Open Database"}, "values": {"mean_charges_e": {"N": -1.34, "H": 0.45, "Mn": 1.51, "C": 0.65, "O": -1.26, "Cl": -0.76}, "charges_of_unlike_sites_e": {"H1": 0.52, "H2": 0.22, "H3": 0.61, "H4": 0.52, "H5": 0.62, "H6": 0.17, "H7": 0.61, "H8": 0.62, "H9": 0.14, "C1": 1.11, "C2": 0.42, "C3": 0.41}, "mean_basin_volumes_Å3": {"N": 14.2, "H": 3.4, "Mn": 10.9, "C": 11.1, "O": 18.0, "Cl": 30.6}}, "ground_state": {"method": "r²SCAN+U+rVV10", "program": "our DFT code", "energy_above_hull_meV_per_atom": 128, "magnetic_order": "antiferromagnetic"}, "notes_on_the_results": {"notes": ["The basins leave out 2% of the cell, where the density is under 0.001 electrons per bohr³."]}, "run_times": {"this_property": ["Our DFT code, r²SCAN+U+rVV10 single point with Bader charges (80 atoms, 54 k-points, spin-polarised): 4.0 min on 16 vCPUs (AMD EPYC)."]}}